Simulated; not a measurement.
{"formula": "Tb3GaO6", "space_group": "Cmc2_1", "property": "surface energy and band edges", "of": {"face": "(1 1 1)", "terminations": ["half a plane of O, with Tb at 0.23 Å and Tb at 0.86 Å beneath it as cut", "Tb, with half a plane of O at 0.49 Å and O at 0.78 Å beneath it as cut"]}, "method": {"name": "r²SCAN on a slab", "program": "our DFT code"}, "notes": ["The cut isn't flat, but goes round some atoms.", "The cut breaks 22.3 Tb–O (2.21 to 2.58 Å) bonds per nm², for the two new faces together.", "The slab's two sides differ, so its energy and stress are their means, and any pair of numbers is in the order of the terminations.", "The slab is bare and stoichiometric. A learned potential (PET-OMat) chose its cut.", "The remaining notes are on the crystal's structure and ground state.", "Tb is calculated as trivalent, with its 4f electrons held in the core, so their moment and levels are left out. Its PAW file is pslibrary's, regenerated with an added f projector that was set by agreement with VASP.", "Tb's filled 4f level can really lie above the anions' bands, and narrow the gap greatly.", "The gap in r²SCAN is usually too narrow, unless a real 4f level lies inside it."], "caution": "Some of these results are doubtful; see the notes after them.", "structure": {"cell": {"a": 8.885, "b": 11.135, "c": 5.429}, "sites": [["Tb", "4a", 0, 0.1026, 0], ["Tb", "8b", 0.1929, 0.3946, 0.0473], ["Ga", "4a", 0, 0.3071, 0.5786], ["O", "4a", 0, 0.2841, 0.2439], ["O", "4a", 0, 0.4606, 0.7187], ["O", "8b", 0.1573, 0.237, 0.7549], ["O", "8b", 0.1601, 0.0158, 0.2747]], "relaxed_in": "r²SCAN", "starting_structure": "a measured one from the Crystallography Open Database", "slab": {"atoms": 100, "thickness_A": 21.4, "surface_cell": {"a": 7.12, "b": 8.96, "gamma": 79.8}}}, "values": {"mean_surface_energy_J_per_m2": null, "ionisation_energy_eV": null, "electron_affinity_eV": null}, "ground_state": {"method": "r²SCAN", "program": "our DFT code", "energy_above_hull_meV_per_atom": 0, "magnetic_order_without_4f_moments": "none"}, "notes_on_the_results": {"notes": ["As cut, the slab has an electric field inside, from a polar cut or from charge that passes between its sides, and it wasn't relaxed. Another termination of this face needn't have one. Such a field tilts a slab's levels, and makes its energy depend on its thickness. So its figures are unreliable, and none is given as a value."], "on_the_method": {"known_error": "None applies, since it gives no value."}}, "run_times": {"this_property": ["The learned potential PET-OMat, first guess at the structure, which DFT may not use (20 atoms): 9 s on 4 vCPUs (Intel Xeon).", "The learned potential PET-OMat, screening and relaxations of candidate slabs, 4 runs (at most 128 atoms): from 80 s (1 face) to 8.0 min (13 faces) on 16 vCPUs, summing to 17 min.", "Our DFT code, r²SCAN relaxation in a fixed cell (40 atoms, 9 k-points, cell with vacuum, 5 steps): 52 s on 4 vCPUs (Intel Xeon 6975P-C).", "Our DFT code, r²SCAN relaxation in a fixed cell, 7 runs (cell with vacuum): from 18 s (40 atoms, 6 k-points, 6 steps) to 18 min (200 atoms, 15 k-points, 6 steps) on 16 vCPUs, summing to 32 min.", "Our DFT code, r²SCAN single point, 9 runs: from 13 s (20 atoms, 60 k-points) to 69 s (40 atoms, 12 k-points, cell with vacuum) on 4 vCPUs, summing to 4.5 min.", "Our DFT code, r²SCAN single point, 14 runs: from 14 s (40 atoms, 36 k-points) to 16 min (200 atoms, 28 k-points, cell with vacuum) on 16 vCPUs (AMD EPYC), summing to 61 min.", "Our DFT code, r²SCAN single point with band energies, 3 runs (cell with vacuum): from 54 s (60 atoms, 12 k-points, bands at 22 k-points) to 20 min (200 atoms, 28 k-points, bands at 17 k-points) on 16 vCPUs (AMD EPYC), summing to 22 min.", "Our DFT code, r²SCAN single point with band energies (20 atoms, 36 k-points, bands at 1 k-point): 14 s on 4 vCPUs (AMD EPYC).", "Our DFT code, HSE06 single point with band energies (20 atoms, 36 k-points, bands at 1 k-point): 1.7 min on 16 vCPUs (AMD EPYC).", "Our DFT code, HSE06 single point, 2 runs (40 atoms, 6 k-points, cell with vacuum): 9.1 to 9.2 min each on 16 vCPUs.", "Our DFT code, HSE06 single point (120 atoms, 6 k-points, cell with vacuum): 4.5 h on 32 vCPUs (Intel Xeon).", "Together these used 185 vCPU-hours.", "These runs were for 6 cuts of its faces together."]}}